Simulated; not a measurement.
{"formula": "C26H22Br2N2O2", "space_group": "P-1", "property": "orbital make-up of the electronic states", "method": {"name": "r²SCAN+rVV10, with Löwdin's projections of the states", "program": "our DFT code", "known_error": "In our tests on 61 crystals, our DFT code and VASP agreed within 0.05 eV on a centre and 1 point on a share nine times in ten, but another choice of orbitals often changes a share by 10 to 60% of itself, and typically moves a centre by 0.1 eV, or by 0.3 for an early metal's d and 0.7 for a metal's p."}, "notes": ["Our DFT code projects the states on free atoms' orbitals, made orthogonal by Löwdin's method, and our own script averages over energy, so counts and shares are approximate.", "A shell's centre is the mean energy of the middle 80% of its filled states, over all its element's atoms, and its marks are the means around their 10% and 90% points. Its count includes its share of the bonds, so a formally empty shell has one too.", "Energies are from the valence-band top, and states are counted down to −12 eV. A shell may have gaps between its marks, so its centre is a mean and needn't be a level. Weight in a distant band can pull a mark far out, and the centre too.", "The shares of the highest filled and the lowest empty state are means over any states that are degenerate with them. Those within 0.3 eV can differ, since a flatter band nearby can outweigh that state.", "The rest of the states lies in shells that aren't named, such as most elements' outer s, or in no orbital, as between the atoms.", "These states are calculated without spin–orbit coupling, which would split Br 4p.", "The remaining notes are on the crystal's structure and ground state.", "In a crystal of molecules, the gap in r²SCAN+rVV10 was typically 35 to 45% narrower than by G₀W₀ in our tests."], "caution": "Some of these results are doubtful; see the notes after them.", "structure": {"cell": {"a": 7.279, "b": 9.46, "c": 9.459, "alpha": 118.47, "beta": 96.42, "gamma": 104.43}, "sites": [["C", "2i", 0.0222, 0.3427, 0.4469], ["C", "2i", 0.1482, 0.6498, 0.6271], ["C", "2i", 0.1712, 0.4917, 0.5747], ["C", "2i", 0.171, 0.353, 0.0839], ["C", "2i", 0.1821, 0.5186, 0.1882], ["C", "2i", 0.215, 0.1379, 0.8277], ["C", "2i", 0.2173, 0.306, 0.9308], ["C", "2i", 0.2396, 0.6406, 0.1435], ["C", "2i", 0.2646, 0.0923, 0.6802], ["C", "2i", 0.2725, 0.4284, 0.8811], ["C", "2i", 0.286, 0.6003, 0.9935], ["C", "2i", 0.3112, 0.2126, 0.6333], ["C", "2i", 0.3562, 0.4809, 0.6514], ["H", "2i", 0.0417, 0.2197, 0.4022], ["H", "2i", 0.131, 0.2565, 0.1168], ["H", "2i", 0.1478, 0.5564, 0.3068], ["H", "2i", 0.1773, 0.0496, 0.8709], ["H", "2i", 0.2645, 0.7657, 0.7256], ["H", "2i", 0.2492, 0.7721, 0.2253], ["H", "2i", 0.2709, 0.9664, 0.5996], ["H", "2i", 0.338, 0.831, 0.0401], ["H", "2i", 0.3448, 0.1795, 0.5147], ["H", "2i", 0.4244, 0.415, 0.5541], ["H", "2i", 0.4612, 0.6069, 0.7442], ["O", "2i", 0.3461, 0.7192, 0.9548], ["N", "2i", 0.3137, 0.3728, 0.7272], ["Br", "2i", 0.3112, 0.0681, 0.2095]], "relaxed_in": "r²SCAN+rVV10", "starting_structure": "a measured one from the Crystallography Open Database"}, "values": {"filled_shells": {"C 2p": {"electrons_per_atom": 2.8, "centre_eV": -5.23, "lower_mark_eV": -9.6, "upper_mark_eV": -1.4}, "H 1s": {"electrons_per_atom": 0.6, "centre_eV": -6.03, "lower_mark_eV": -9.9, "upper_mark_eV": -3.4}, "O 2p": {"electrons_per_atom": 4.6, "centre_eV": -5.01, "lower_mark_eV": -9.6, "upper_mark_eV": -1.1}, "N 2p": {"electrons_per_atom": 2.9, "centre_eV": -6.54, "lower_mark_eV": -10.6, "upper_mark_eV": -2.6}, "Br 4p": {"electrons_per_atom": 5.7, "centre_eV": -0.44, "lower_mark_eV": -0.9, "upper_mark_eV": -0.2}}, "shares_within_0.3_eV_of_the_valence_band_top_percent": {"C 2p": 44, "Br 4p": 40, "O 2p": 12, "N 2p": 2, "the rest": 1}, "shares_within_0.3_eV_of_the_conduction_band_bottom_percent": {"C 2p": 76, "N 2p": 17, "O 2p": 2, "H 1s": 1, "Br 4p": 1, "the rest": 3}, "shares_of_the_highest_filled_state_percent": {"C 2p": 64, "Br 4p": 20, "O 2p": 13, "N 2p": 2, "the rest": 1}, "shares_of_the_lowest_empty_state_percent": {"C 2p": 75, "N 2p": 17, "O 2p": 3, "H 1s": 1, "the rest": 4}}, "ground_state": {"method": "r²SCAN+rVV10", "program": "our DFT code", "energy_above_hull_meV_per_atom": 205, "magnetic_order": "none"}, "notes_on_the_results": {"notes": ["What a shell has below the lowest energy that is counted, as in the 2s bands of N, O and F, is left out, so its count can be short. That limit may run through a band here, so the marks and centres of N 2p may depend on it."]}, "run_times": {"this_property": ["Our DFT code, r²SCAN+rVV10 single point with density of states (54 atoms, 48 k-points, 392-point k-mesh for the density of states): 2.1 min on 16 vCPUs (AMD EPYC)."]}}